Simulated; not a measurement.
{"formula": "Ba3Ga3NbSi2O14", "space_group": "P321", "property": "spin–orbit splittings at the band edges", "method": {"name": "r²SCAN with spin–orbit coupling", "program": "dft", "known_error": "In our tests on 11 semiconductors with no atom heavier than tellurium, r²SCAN's split-off energies were typically 5% under the measured ones (in Carrier and Wei, arXiv:cond-mat/0403409), while its gaps are usually too narrow, and its spin splittings have had only one test against measurement (Sakano et al., arXiv:1205.3005)."}, "notes": ["The bands, and so the gap, were made self-consistent with spin–orbit coupling, with no atom moved.", "Coordinates of k are in the reciprocal axes of the conventional cell.", "The remaining notes are on the crystal's structure and ground state.", "In a wide-gap oxide of Ti, V, Nb, Ta, Mo or W, the gap in r²SCAN is typically 0 to 15% below the measured edge of absorption, by our tests."], "structure": {"cell": {"a": 8.538, "c": 5.199}, "sites": [["Ba", "3e", 0.4304, 0, 0], ["Ga", "3f", 0.7438, 0, 0.5], ["Nb", "1a", 0, 0, 0], ["Si", "2d", "1/3", "2/3", 0.4805], ["O", "2d", "1/3", "2/3", 0.7872], ["O", "6g", 0.1096, 0.8925, 0.7736], ["O", "6g", 0.1758, 0.701, 0.3548]], "relaxed_in": "r²SCAN", "starting_structure": "a calculated one from the Materials Project"}, "values": {"r²SCAN_gap_without_the_coupling_eV": 4.09, "r²SCAN_gap_with_the_coupling_eV": 4.09, "valence_top_at": "K", "conduction_bottom_at": "near k = (0.01, 0.01, 0)", "valence_spin_splitting_meV": 0, "conduction_spin_splitting_meV": 0, "conduction_spin_splitting_coefficient_α_eV_Å": "under 0.05"}, "ground_state": {"method": "r²SCAN", "program": "dft", "energy_above_hull_meV_per_atom": 0, "magnetic_order": "none"}, "notes_on_the_results": {"notes": ["Without the coupling, neither edge is a threefold level that lies clear of the other bands, so no split-off energy is given.", "Spins at the valence edge: the band's two branches lie within 1 meV of each other. The edge is a valley away from the k-points at which time reversal makes them meet, so it has no Rashba coefficient.", "Spins at the conduction edge: the band's two branches lie within 1 meV of each other. Near Γ they have no splitting that is linear in k, or one with a coefficient under 0.05 eV Å."]}, "run_times": {"this_property": ["r²SCAN+SOC single point with band energies (23 atoms, 36 k-points, with a search for the band edges): 5.1 min on 16 vCPUs (AMD EPYC)."]}}